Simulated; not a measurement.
{"material": "amorphous Hf₀.₅Sr₀.₅O₁.₀₉N₀.₂₇ on 4H-SiC", "family": "amorphous insulators on GaN and silicon carbide", "design": {"channel": "4H-SiC", "host": "Sr", "guest": "Hf", "share": 0.5, "nitrogen": 0.2}, "what": "one cell of amorphous Hf₀.₅Sr₀.₅O₁.₀₉N₀.₂₇", "formula": "Hf22Sr22N12O48", "method": "Quenched from the melt with the learned potential PET-MAD, which also gave the vibrations, and relaxed with its cell in r²SCAN (our DFT code). The gap with vibrations is from one snapshot, so its difference from the gap at rest is noisy. A gap is at Γ. It passes over one filled level for every 20 anions, and up to as many empty ones that are spread over fewer than ten atoms. The optical permittivity is from r²SCAN in VASP.", "check_against_measurements": {"summary": "Barriers for holes were compared with 18 photoemission values from three groups, mostly of simple oxides on GaN. A change of insulator within one group's values was 0.63 eV off, against 1.03 eV for predicting no change, but among the metal oxides alone it was hardly better than predicting no change. Barriers for electrons failed the same check (1.6 eV off, no better than no change), and oxynitrides, the interface's own dipole and the other properties are unchecked.", "properties": {"barrier for holes": {"bar": "missed, with an error in a change of 0.63 eV, where 0.5 was allowed and predicting no change gives 1.03", "least_change_taken_as_resolved": "0.65 eV"}}, "failed": {"barrier for electrons": "an error in a change of 1.63 eV, against a bar of 0.50 and 1.60 for predicting no change"}}, "known_limit": "Against 12 measured cases on GaN and SiC, ten of this method's conduction edges were within about 0.8 eV, as often high as low. MgO's was about 3 eV too low, and that of an oxide of Al and Ti 1.5 eV too high. So a change in the barrier for electrons between insulators was no better than predicting none.", "caveats": ["By our own rule, a cell is partly crystallised if its cations' strongest Bragg peak is over half a perfect crystal's. Glassy ones have 0.15 to 0.4 of it, and some lie between.", "The hybrid's gaps of these glasses can miss those of real films by about 2 eV either way. Silica's is 9.9 eV against a measured 8.9 (Afanas'ev and Stesmans, 2000), and MgO's barriers on GaN are 2.3 eV for holes and 0.1 for electrons, against a measured 1.2 and 2.8 (Supardan and colleagues, 2019)."], "quench_ps": 13.8, "partly_crystallised": false, "density_g_cm3": 6.412, "optical_permittivity_zz": 3.862, "gap_ev": {"r2scan": 2.983, "hse06": 3.776, "dielectric_dependent_pbe0": 4.573, "dielectric_dependent_pbe0_with_vibrations": 4.128}, "cations": {"Hf": {"anions_around": 5.409, "median_bond_angstrom": 2.069}, "Sr": {"anions_around": 6.0, "median_bond_angstrom": 2.572}}, "largest_force_left_ev_angstrom": 0.049, "structure_from_learned_potential": {"lattice_angstrom": [[12.106, 0.0, 0.0], [0.0, 12.106, 0.0], [0.0, 0.0, 12.106]], "sites_fractional": [["O", 0.2202, 0.6572, 0.3835], ["O", 0.4994, 0.0357, 0.5393], ["O", 0.8479, 0.414, 0.4607], ["Sr", 0.479, 0.4554, 0.3424], ["O", 0.3326, 0.7882, 0.0156], ["O", 0.8205, 0.3001, 0.2163], ["Sr", 0.0549, 0.0206, 0.7257], ["Sr", 0.0162, 0.2972, 0.2147], ["Hf", 0.2653, 0.5409, 0.5206], ["O", 0.2688, 0.4322, 0.3185], ["Hf", 0.7818, 0.2325, 0.0674], ["O", 0.9311, 0.0936, 0.5646], ["N", 0.7694, 0.0721, 0.0459], ["Sr", 0.4, 0.4517, 0.7576], ["Sr", 0.623, 0.9686, 0.4001], ["O", 0.954, 0.2532, 0.0134], ["Hf", 0.3733, 0.7279, 0.3298], ["Sr", 0.8675, 0.9631, 0.1817], ["O", 0.6729, 0.5713, 0.14], ["O", 0.5942, 0.7741, 0.0941], ["Hf", 0.5098, 0.2053, 0.2353], ["Hf", 0.0086, 0.405, 0.4955], ["Hf", 0.6183, 0.6902, 0.2676], ["O", 0.9815, 0.9867, 0.9309], ["N", 0.0882, 0.2822, 0.4148], ["N", 0.5475, 0.5825, 0.6734], ["Hf", 0.8203, 0.8099, 0.6171], ["O", 0.7205, 0.6273, 0.9043], ["O", 0.1147, 0.9561, 0.5145], ["N", 0.1271, 0.6867, 0.1598], ["Hf", 0.5782, 0.6523, 0.8243], ["O", 0.8579, 0.9159, 0.7428], ["O", 0.0153, 0.4572, 0.9202], ["O", 0.9106, 0.639, 0.0717], ["Sr", 0.0858, 0.5393, 0.7457], ["O", 0.6523, 0.5717, 0.3786], ["Hf", 0.1323, 0.3375, 0.9575], ["N", 0.7019, 0.2185, 0.647], ["O", 0.6503, 0.049, 0.8354], ["Hf", 0.2155, 0.8238, 0.123], ["N", 0.16, 0.4527, 0.108], ["O", 0.1303, 0.8428, 0.741], ["O", 0.1248, 0.6641, 0.9086], ["Sr", 0.5545, 0.9342, 0.6985], ["Hf", 0.067, 0.1058, 0.0183], ["Hf", 0.7981, 0.0801, 0.6531], ["Hf", 0.2834, 0.3283, 0.174], ["O", 0.0079, 0.1047, 0.1694], ["O", 0.8256, 0.0357, 0.3627], ["O", 0.1005, 0.1942, 0.8598], ["Sr", 0.8069, 0.4879, 0.2706], ["O", 0.0139, 0.3662, 0.6552], ["Hf", 0.0632, 0.5812, 0.0298], ["Sr", 0.323, 0.9693, 0.5058], ["N", 0.334, 0.21, 0.2909], ["N", 0.441, 0.6377, 0.2106], ["O", 0.0266, 0.9126, 0.2984], ["Sr", 0.5814, 0.4257, 0.026], ["O", 0.7693, 0.7581, 0.2308], ["O", 0.6799, 0.736, 0.5836], ["O", 0.6196, 0.245, 0.1139], ["O", 0.9126, 0.6873, 0.6786], ["Sr", 0.2971, 0.7558, 0.8046], ["Hf", 0.6431, 0.2145, 0.8035], ["O", 0.8589, 0.1265, 0.8004], ["O", 0.0956, 0.5422, 0.5287], ["O", 0.9162, 0.8232, 0.483], ["Sr", 0.1003, 0.7596, 0.5675], ["O", 0.541, 0.0476, 0.2254], ["Hf", 0.967, 0.9755, 0.4383], ["Sr", 0.9611, 0.7268, 0.2888], ["O", 0.2794, 0.1572, 0.5433], ["Sr", 0.906, 0.3133, 0.8188], ["O", 0.7248, 0.3071, 0.9191], ["O", 0.4098, 0.6071, 0.4571], ["O", 0.4962, 0.2706, 0.7774], ["Sr", 0.1898, 0.2646, 0.6883], ["Sr", 0.1839, 0.0563, 0.2549], ["O", 0.0099, 0.5151, 0.3055], ["N", 0.5246, 0.7829, 0.3804], ["Hf", 0.514, 0.6994, 0.5517], ["O", 0.2639, 0.6052, 0.6683], ["Sr", 0.9747, 0.7864, 0.859], ["O", 0.7227, 0.953, 0.5805], ["O", 0.1618, 0.9669, 0.0721], ["O", 0.5783, 0.2667, 0.3694], ["O", 0.4141, 0.8076, 0.6167], ["O", 0.7958, 0.846, 0.9806], ["Hf", 0.2547, 0.2751, 0.4314], ["Hf", 0.4588, 0.6902, 0.0489], ["Sr", 0.7797, 0.2273, 0.4071], ["Hf", 0.7558, 0.6971, 0.0493], ["O", 0.2929, 0.8637, 0.263], ["Hf", 0.1609, 0.5496, 0.2587], ["Sr", 0.7319, 0.5355, 0.5742], ["O", 0.2249, 0.3935, 0.8368], ["N", 0.1911, 0.2233, 0.0764], ["O", 0.4402, 0.3569, 0.1523], ["Sr", 0.5839, 0.9725, 0.0459], ["Hf", 0.8164, 0.9998, 0.9057], ["O", 0.5182, 0.8002, 0.8536], ["Sr", 0.4931, 0.2236, 0.5644], ["N", 0.322, 0.3869, 0.546], ["N", 0.4731, 0.5753, 0.9283]]}, "structure_after_r2scan": {"lattice_angstrom": [[12.276, 0.265, 0.203], [0.265, 12.306, -0.232], [0.203, -0.232, 11.655]], "sites_fractional": [["O", 0.2217, 0.6562, 0.391], ["O", 0.499, 0.0296, 0.5383], ["O", 0.8471, 0.4094, 0.4765], ["Sr", 0.4862, 0.4572, 0.3352], ["O", 0.3002, 0.7752, 0.0399], ["O", 0.826, 0.2993, 0.2275], ["Sr", 0.0543, 0.0175, 0.7138], ["Sr", 0.0167, 0.2975, 0.2173], ["Hf", 0.2738, 0.5344, 0.5214], ["O", 0.2758, 0.4399, 0.3206], ["Hf", 0.7862, 0.2423, 0.0698], ["O", 0.9288, 0.084, 0.5524], ["N", 0.7638, 0.0863, 0.045], ["Sr", 0.3991, 0.4528, 0.7658], ["Sr", 0.6255, 0.9675, 0.3838], ["O", 0.9574, 0.2547, 0.0146], ["Hf", 0.371, 0.7227, 0.3332], ["Sr", 0.8754, 0.9661, 0.1632], ["O", 0.6931, 0.5771, 0.1434], ["O", 0.5894, 0.7729, 0.0951], ["Hf", 0.5157, 0.2137, 0.2258], ["Hf", 0.0101, 0.4098, 0.4939], ["Hf", 0.6134, 0.6977, 0.266], ["O", 0.9772, 0.9844, 0.941], ["N", 0.1007, 0.2921, 0.4098], ["N", 0.5507, 0.5708, 0.6697], ["Hf", 0.817, 0.8077, 0.6143], ["O", 0.7125, 0.6317, 0.8929], ["O", 0.1146, 0.9488, 0.5015], ["N", 0.1151, 0.6763, 0.1737], ["Hf", 0.5714, 0.663, 0.8167], ["O", 0.8628, 0.9126, 0.7345], ["O", 0.0109, 0.4559, 0.9253], ["O", 0.9112, 0.665, 0.0566], ["Sr", 0.0922, 0.5311, 0.7475], ["O", 0.648, 0.5946, 0.3987], ["Hf", 0.125, 0.3333, 0.9627], ["N", 0.7021, 0.2099, 0.6409], ["O", 0.6608, 0.0485, 0.8208], ["Hf", 0.1814, 0.8279, 0.1576], ["N", 0.1509, 0.4484, 0.1151], ["O", 0.1246, 0.8392, 0.7358], ["O", 0.1205, 0.6593, 0.9075], ["Sr", 0.5551, 0.9268, 0.6936], ["Hf", 0.0763, 0.1002, 0.019], ["Hf", 0.7957, 0.0707, 0.6462], ["Hf", 0.2862, 0.3339, 0.1678], ["O", 0.0157, 0.1056, 0.178], ["O", 0.8316, 0.0281, 0.3531], ["O", 0.1051, 0.1839, 0.8558], ["Sr", 0.7969, 0.4821, 0.2915], ["O", 0.0184, 0.3676, 0.6564], ["Hf", 0.0593, 0.5827, 0.0322], ["Sr", 0.3309, 0.9563, 0.5021], ["N", 0.3448, 0.2195, 0.2808], ["N", 0.4534, 0.6371, 0.2077], ["O", 0.0371, 0.8905, 0.2691], ["Sr", 0.5866, 0.4451, 0.024], ["O", 0.7536, 0.779, 0.2293], ["O", 0.6699, 0.7445, 0.6317], ["O", 0.6328, 0.2803, 0.1276], ["O", 0.9076, 0.6805, 0.6669], ["Sr", 0.2846, 0.7561, 0.8122], ["Hf", 0.6452, 0.2148, 0.8047], ["O", 0.867, 0.1213, 0.7925], ["O", 0.1062, 0.5345, 0.5271], ["O", 0.9187, 0.8229, 0.4737], ["Sr", 0.0978, 0.7514, 0.5551], ["O", 0.5456, 0.058, 0.2081], ["Hf", 0.9728, 0.9664, 0.4217], ["Sr", 0.9352, 0.7216, 0.2808], ["O", 0.2797, 0.1498, 0.5271], ["Sr", 0.91, 0.3068, 0.8153], ["O", 0.7286, 0.3123, 0.9145], ["O", 0.412, 0.6041, 0.4568], ["O", 0.5004, 0.2714, 0.7833], ["Sr", 0.1916, 0.2588, 0.6868], ["Sr", 0.2061, 0.0742, 0.25], ["O", 0.994, 0.5191, 0.3213], ["N", 0.5126, 0.7895, 0.3845], ["Hf", 0.5258, 0.6867, 0.5472], ["O", 0.2659, 0.5992, 0.676], ["Sr", 0.9745, 0.7865, 0.8591], ["O", 0.7243, 0.9459, 0.5681], ["O", 0.1676, 0.9672, 0.0716], ["O", 0.5766, 0.2651, 0.3717], ["O", 0.4238, 0.7948, 0.6282], ["O", 0.7818, 0.8554, 0.9736], ["Hf", 0.2644, 0.2779, 0.4298], ["Hf", 0.4466, 0.706, 0.0449], ["Sr", 0.7807, 0.2234, 0.4134], ["Hf", 0.7502, 0.7052, 0.043], ["O", 0.2834, 0.8613, 0.2825], ["Hf", 0.1483, 0.5468, 0.2729], ["Sr", 0.7502, 0.5375, 0.6148], ["O", 0.2205, 0.3858, 0.8397], ["N", 0.1917, 0.221, 0.0791], ["O", 0.438, 0.3567, 0.1305], ["Sr", 0.5873, 0.9586, 0.0294], ["Hf", 0.8177, 0.006, 0.9025], ["O", 0.5025, 0.8075, 0.8812], ["Sr", 0.4942, 0.219, 0.5648], ["N", 0.3298, 0.3814, 0.5519], ["N", 0.4704, 0.5867, 0.9238]]}, "run_times": ["r²SCAN and HSE06 on the channel's crystal in our DFT code (8 atoms): 8 s on 16 vCPUs (Intel Xeon).", "melt, quench and vibrations of the glass with PET-MAD, 6 runs (104 atoms): 900 to 2,982 s each on 4 vCPUs (AMD EPYC, Intel Xeon).", "r²SCAN relaxation of the glass in our DFT code, 6 runs (104 atoms): 321 to 3,082 s each on 16 vCPUs (AMD EPYC, Intel Xeon).", "levels of the glass in our DFT code, once with HSE06 and twice with dielectric-dependent PBE0, 6 runs (104 atoms): 497 to 1,099 s each on 16 vCPUs (AMD EPYC, Intel Xeon).", "melt and quench of the insulator on the channel with PET-MAD, 10 runs (278 atoms): 1,179 to 1,968 s each on 16 vCPUs (AMD EPYC).", "r²SCAN relaxation of the stack in our DFT code, 10 runs (374 atoms): 199 to 702 s each on 16 vCPUs (AMD EPYC, Intel Xeon)."]}